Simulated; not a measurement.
{"material": "amorphous SiO₂/largely crystalline HfO₂ with an oxide layer of 50% La and 50% Na", "family": "dipole layers between amorphous silica and largely crystalline hafnia", "design": {"dopant": "Na", "codopant": "La", "share": 50}, "added_cations_1e14_per_cm2": {"La": 3.63, "Na": 3.63}, "method": "Learned potentials made this structure. NEP89 quenched the two films, and PET-MAD relaxed them, and then, with every mass set to 25 u, melted the middle of the stack at 5000 K, held it at 3200 K for 4.5 ps, cooled it to 1400 K in 9 ps and then to 100 K, and relaxed it. r²SCAN at 500 eV (PAW, Γ point, dipole correction) then relaxed it for up to 12 steps, towards 0.12 eV/Å. Atoms tagged 0 stayed where the potentials put them, and those tagged 2 moved as one body. The undoped stacks' and crystalline oxides' values were calculated beforehand in the DFT code, with the same PAW files. A threshold shift is the vacuum step of a blank, which is the same stack with a layer of HfO₂, less this stack's.", "check_against_measurements": "This method missed its check: for six elements, differences between mean shifts were 0.32 V off, where 0.25 was allowed and predicting no change gives 0.44. That supports a large change's direction, and not its size. The other quantities are unchecked. No measured shift was compared for Na.", "limits": "There is no silicon channel, gate metal or fixed charge, and the layer was put at the interface by hand. The potentials have no explicit long-range electrostatics. PET-MAD's energies favour large dipoles more than r²SCAN's do, so it probably exaggerates differences between layers. The slab's free faces can set its gap. The melt's height is fixed by an assumed volume for each oxide, which the added thickness mostly repeats.", "note": "This is one small glass. Its step scatters from glass to glass by 0.6 to 1.2 V, depending on the layer, so only the mean of many is a prediction. A state's shares are as the DFT code divides it among the atoms, and another division would give other shares.", "zero_of_the_shifts": "The blank only adds HfO₂ to HfO₂, which should shift nothing, yet its vacuum step lies 0.26 ± 0.05 V from that of the stack with no layer, for an unknown cause. So the zero of these shifts is unsure by about that much, and those from the blank were mostly more negative than the measured ones.", "threshold_shift_of_all_cells_V": {"mean": -1.167, "standard_error": 0.083, "cells": 125, "mean_from_the_stack_with_no_layer": -0.897}, "r2SCAN": {"vacuum_step_hafnia_less_silica_eV": 1.321, "slab_gap_eV": 2.997, "highest_filled_state_shares": {"Si": 0.0, "O": 0.95, "Hf": 0.05, "La": 0.0, "Na": 0.0}, "lowest_empty_state_shares": {"Si": 0.24, "O": 0.7, "Hf": 0.0, "La": 0.01, "Na": 0.05}, "threshold_shift_V": -2.739, "largest_force_left_eV_per_angstrom": 0.11, "dopants": {"La": {"effective_coordination_number": 4.57, "oxygen_bond_angstrom": 2.357, "share_of_its_oxygens_on_Si": 0.43, "share_of_its_oxygens_on_Hf": 0.5}, "Na": {"effective_coordination_number": 3.2, "oxygen_bond_angstrom": 2.33, "share_of_its_oxygens_on_Si": 0.36, "share_of_its_oxygens_on_Hf": 0.57}}, "Si_O_Si_bridges": 45, "oxygens_on_one_Si": 6, "O_O_bonds": 0}, "structure_from_the_learned_potentials": {"cell_angstrom": [10.5, 10.5, 29.0], "elements": "Si O O Si Si Si Si O O Si Si O Si O O O O O O Si O O Si O O O O Si O Si O Si O O O O O O Si O O O Si O Si O Si Si O Si O Si Si O O Si O O O O O O O Si O Si O O O O O O O O O Hf Hf Hf O O O Hf O Hf O Hf O Hf Hf Hf O O O Hf O O Hf Hf O O Hf Hf O O O Hf O O Hf O O Hf O O O O O Hf Hf O O Hf O O Hf O O Hf Hf O O O O O O O O O O O Hf O O O La O Na Na O O La O La O Na O Na O La O", "tags": "0001100000110101011101100110010111110111010011111000110111100100101010101212122222122221221121121121212111221112112121221122122221112112112111221111111111111111", "positions_angstrom": [[0.76, 0.581, 6.152], [4.452, 4.374, 8.318], [8.65, 3.185, 7.041], [3.747, 3.696, 12.536], [9.939, 5.377, 10.542], [4.683, 7.5, 6.851], [5.706, 1.906, 6.244], [0.191, 9.733, 6.859], [2.17, 0.05, 5.5], [8.631, 1.666, 6.452], [6.106, 7.139, 10.824], [4.505, 7.236, 10.601], [9.533, 9.768, 8.001], [7.565, 3.622, 12.546], [4.379, 6.017, 6.239], [0.491, 4.574, 11.478], [1.183, 1.844, 7.077], [1.804, 0.47, 11.224], [8.703, 5.729, 11.488], [8.366, 0.296, 12.803], [5.341, 3.475, 5.98], [5.795, 10.271, 9.634], [7.578, 5.215, 12.579], [3.704, 10.429, 7.754], [3.813, 7.754, 8.207], [0.71, 0.329, 13.635], [10.422, 6.856, 10.011], [9.352, 4.511, 7.645], [2.787, 3.875, 6.341], [0.844, 4.475, 13.1], [4.206, 8.718, 5.861], [10.441, 1.641, 14.375], [10.323, 9.545, 9.428], [7.599, 5.718, 14.114], [6.254, 6.0, 11.938], [6.996, 0.612, 11.928], [7.197, 1.58, 5.702], [4.418, 10.307, 11.852], [3.254, 4.324, 9.453], [6.482, 8.579, 11.498], [8.646, 0.603, 7.694], [3.862, 4.046, 10.923], [1.56, 3.396, 7.289], [2.054, 3.38, 8.834], [3.255, 7.251, 9.6], [2.471, 4.504, 13.16], [0.527, 8.335, 10.269], [3.345, 0.957, 11.384], [2.117, 8.302, 10.03], [7.62, 7.162, 8.0], [9.89, 1.242, 5.459], [4.726, 0.668, 8.785], [5.918, 10.061, 11.255], [3.357, 2.101, 12.493], [8.622, 8.436, 7.997], [0.518, 10.489, 12.054], [7.015, 6.882, 9.495], [3.847, 1.432, 9.912], [4.907, 3.918, 13.583], [9.582, 4.357, 9.241], [0.354, 4.46, 7.01], [0.42, 8.852, 11.847], [4.675, 0.869, 5.525], [4.265, 4.461, 6.694], [9.557, 0.612, 11.664], [3.661, 10.243, 6.129], [2.575, 5.8, 9.51], [8.454, 5.859, 7.416], [0.303, 5.671, 13.994], [5.608, 1.663, 7.862], [8.801, 1.418, 13.995], [6.298, 7.531, 7.113], [10.003, 1.493, 19.812], [6.448, 1.498, 23.539], [9.996, 8.496, 19.784], [5.01, 1.497, 22.013], [6.004, 1.507, 18.056], [10.265, 4.992, 22.009], [6.122, 10.246, 21.726], [8.892, 4.991, 23.477], [3.596, 6.752, 21.534], [10.26, 1.496, 22.01], [9.787, 10.303, 17.868], [5.007, 8.498, 22.019], [3.594, 10.25, 21.531], [7.595, 10.245, 23.111], [8.854, 3.236, 21.526], [3.311, 6.78, 19.364], [7.598, 6.744, 23.111], [7.598, 3.241, 23.109], [4.649, 3.153, 17.853], [2.217, 4.99, 19.697], [3.636, 8.502, 23.491], [0.744, 4.985, 18.332], [1.936, 3.336, 17.716], [8.848, 6.746, 21.526], [3.292, 10.252, 19.361], [8.567, 10.248, 19.471], [1.196, 8.497, 23.538], [9.995, 4.983, 19.932], [2.345, 6.746, 23.116], [8.556, 3.257, 19.38], [6.131, 3.245, 21.718], [7.174, 10.192, 17.963], [6.448, 1.321, 16.016], [3.341, 3.207, 19.382], [0.881, 3.244, 21.718], [6.453, 4.992, 23.539], [0.665, 1.529, 18.036], [2.17, 1.504, 19.486], [4.639, 6.824, 17.838], [2.347, 3.244, 23.112], [0.148, 1.522, 15.921], [2.196, 8.502, 19.522], [0.874, 6.746, 21.725], [4.715, 8.488, 19.863], [0.872, 10.247, 21.725], [8.549, 6.705, 19.422], [2.343, 10.248, 23.115], [8.888, 8.496, 23.481], [7.455, 4.968, 19.656], [5.996, 8.441, 18.176], [3.638, 1.497, 23.487], [3.603, 3.243, 21.53], [5.97, 4.997, 18.126], [6.123, 6.747, 21.728], [1.201, 4.994, 23.538], [10.259, 8.497, 22.011], [5.014, 4.994, 22.014], [7.191, 3.321, 17.728], [4.709, 1.494, 19.851], [5.619, 4.963, 16.074], [8.844, 10.247, 21.524], [4.727, 4.992, 19.799], [6.342, 8.544, 16.058], [6.448, 8.496, 23.541], [4.662, 10.24, 17.886], [9.941, 3.335, 17.92], [1.196, 1.5, 23.54], [7.457, 8.447, 19.661], [0.66, 8.474, 18.036], [7.448, 1.536, 19.562], [3.642, 4.995, 23.483], [8.888, 1.491, 23.484], [1.186, 7.827, 14.327], [10.46, 8.437, 16.041], [8.233, 2.527, 10.724], [3.459, 3.904, 16.0], [3.301, 7.898, 14.718], [0.382, 2.993, 13.622], [6.813, 3.302, 14.929], [9.883, 6.57, 17.915], [5.394, 6.879, 14.877], [7.186, 6.688, 17.835], [8.894, 6.44, 15.885], [8.357, 9.43, 13.564], [3.658, 9.82, 15.99], [1.857, 10.226, 17.692], [8.231, 10.017, 15.92], [1.862, 6.691, 17.772]]}, "structure_after_r2SCAN": {"cell_angstrom": [10.5, 10.5, 29.0], "elements": "Si O O Si Si Si Si O O Si Si O Si O O O O O O Si O O Si O O O O Si O Si O Si O O O O O O Si O O O Si O Si O Si Si O Si O Si Si O O Si O O O O O O O Si O Si O O O O O O O O O Hf Hf Hf O O O Hf O Hf O Hf O Hf Hf Hf O O O Hf O O Hf Hf O O Hf Hf O O O Hf O O Hf O O Hf O O O O O Hf Hf O O Hf O O Hf O O Hf Hf O O O O O O O O O O O Hf O O O La O Na Na O O La O La O Na O Na O La O", "tags": "0001100000110101011101100110010111110111010011111000110111100100101010101212122222122221221121121121212111221112112121221122122221112112112111221111111111111111", "positions_angstrom": [[0.76, 0.581, 6.152], [4.452, 4.374, 8.318], [8.65, 3.185, 7.041], [3.694, 3.629, 12.5], [9.93, 5.374, 10.539], [4.683, 7.5, 6.851], [5.706, 1.906, 6.244], [0.191, 9.733, 6.859], [2.17, 0.05, 5.5], [8.631, 1.666, 6.452], [6.087, 7.08, 10.802], [4.483, 7.175, 10.587], [9.533, 9.768, 8.001], [7.617, 3.563, 12.447], [4.379, 6.017, 6.239], [0.524, 4.576, 11.413], [1.183, 1.844, 7.077], [1.78, 0.41, 11.111], [8.713, 5.748, 11.495], [8.356, 0.229, 12.66], [5.341, 3.475, 5.98], [5.764, 10.211, 9.585], [7.561, 5.147, 12.534], [3.704, 10.429, 7.754], [3.813, 7.754, 8.207], [0.679, 0.281, 13.516], [10.4, 6.836, 9.943], [9.352, 4.511, 7.645], [2.787, 3.875, 6.341], [0.799, 4.398, 13.044], [4.206, 8.718, 5.861], [10.379, 1.565, 14.247], [10.336, 9.537, 9.396], [7.497, 5.642, 14.056], [6.239, 5.891, 11.84], [6.965, 0.566, 11.832], [7.197, 1.58, 5.702], [4.379, 10.253, 11.796], [3.241, 4.324, 9.444], [6.443, 8.524, 11.458], [8.646, 0.603, 7.694], [3.816, 4.022, 10.902], [1.56, 3.396, 7.289], [2.054, 3.38, 8.834], [3.242, 7.232, 9.589], [2.429, 4.421, 13.164], [0.512, 8.3, 10.225], [3.306, 0.905, 11.342], [2.101, 8.279, 9.994], [7.62, 7.162, 8.0], [9.89, 1.242, 5.459], [4.726, 0.668, 8.785], [5.882, 10.003, 11.21], [3.264, 2.043, 12.451], [8.622, 8.436, 7.997], [0.488, 10.448, 11.948], [7.003, 6.857, 9.469], [3.854, 1.435, 9.899], [4.917, 3.837, 13.449], [9.582, 4.357, 9.241], [0.354, 4.46, 7.01], [0.385, 8.81, 11.781], [4.675, 0.869, 5.525], [4.265, 4.461, 6.694], [9.542, 0.584, 11.523], [3.661, 10.243, 6.129], [2.551, 5.793, 9.45], [8.454, 5.859, 7.416], [0.197, 5.558, 13.926], [5.608, 1.663, 7.862], [8.747, 1.329, 13.863], [6.298, 7.531, 7.113], [9.798, 1.335, 19.608], [6.232, 1.331, 23.325], [9.791, 8.348, 19.576], [4.794, 1.33, 21.799], [5.818, 1.34, 17.88], [10.05, 4.825, 21.795], [5.906, 10.079, 21.512], [8.677, 4.824, 23.263], [3.38, 6.585, 21.32], [10.044, 1.329, 21.796], [9.614, 10.161, 17.666], [4.792, 8.331, 21.805], [3.378, 10.083, 21.317], [7.38, 10.078, 22.897], [8.639, 3.07, 21.312], [3.121, 6.619, 19.137], [7.382, 6.577, 22.898], [7.383, 3.074, 22.895], [4.482, 2.982, 17.677], [2.012, 4.841, 19.488], [3.421, 8.335, 23.277], [0.561, 4.828, 18.124], [1.771, 3.172, 17.526], [8.632, 6.58, 21.313], [3.109, 10.084, 19.15], [8.381, 10.095, 19.272], [0.98, 8.33, 23.324], [9.787, 4.816, 19.707], [2.13, 6.58, 22.902], [8.378, 3.099, 19.178], [5.915, 3.078, 21.504], [6.997, 10.038, 17.769], [6.281, 1.173, 15.803], [3.143, 3.047, 19.188], [0.666, 3.077, 21.504], [6.238, 4.826, 23.325], [0.501, 1.371, 17.877], [1.982, 1.338, 19.308], [4.465, 6.67, 17.594], [2.131, 3.077, 22.898], [0.082, 1.439, 15.778], [1.993, 8.333, 19.319], [0.659, 6.579, 21.511], [4.51, 8.32, 19.633], [0.657, 10.08, 21.511], [8.354, 6.539, 19.223], [2.127, 10.081, 22.901], [8.673, 8.329, 23.268], [7.251, 4.8, 19.46], [5.819, 8.292, 17.984], [3.422, 1.33, 23.274], [3.388, 3.076, 21.316], [5.787, 4.833, 17.96], [5.907, 6.58, 21.514], [0.986, 4.827, 23.324], [10.044, 8.33, 21.797], [4.798, 4.827, 21.8], [7.026, 3.162, 17.514], [4.513, 1.314, 19.632], [5.434, 4.757, 15.921], [8.629, 10.08, 21.31], [4.514, 4.845, 19.584], [6.221, 8.4, 15.85], [6.233, 8.329, 23.327], [4.495, 10.078, 17.673], [9.768, 3.172, 17.717], [0.98, 1.333, 23.326], [7.259, 8.284, 19.456], [0.471, 8.32, 17.867], [7.25, 1.385, 19.363], [3.426, 4.828, 23.269], [8.672, 1.324, 23.27], [1.038, 7.746, 14.221], [10.22, 8.318, 15.86], [8.284, 2.496, 10.666], [3.318, 3.681, 15.853], [3.162, 7.859, 14.531], [0.315, 2.898, 13.458], [6.764, 3.184, 14.882], [9.714, 6.435, 17.734], [5.176, 6.708, 14.817], [7.003, 6.522, 17.628], [8.709, 6.408, 15.753], [8.395, 9.333, 13.35], [3.539, 9.787, 15.739], [1.691, 10.067, 17.491], [8.073, 9.875, 15.74], [1.689, 6.537, 17.538]]}, "run_times": ["melt and quench of 2 cells with the learned potential PET-MAD, 64 runs (160 atoms): 2,275 to 6,032 s each on 4 vCPUs (AMD EPYC, Intel Xeon).", "r²SCAN relaxation, 125 runs (160 atoms): 146 to 963 s each on 16 vCPUs (AMD EPYC, Intel Xeon).", "HSE06 single point, 4 runs (160 atoms): 442 to 851 s each on 16 vCPUs (AMD EPYC, Intel Xeon)."]}